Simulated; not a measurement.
{"material": "amorphous SiO₂/largely crystalline HfO₂ with an oxide layer of 75% Ca and 25% P", "family": "dipole layers between amorphous silica and largely crystalline hafnia", "design": {"dopant": "P", "codopant": "Ca", "share": 75}, "added_cations_1e14_per_cm2": {"Ca": 5.44, "P": 1.81}, "method": "Learned potentials made this structure. NEP89 quenched the two films, and PET-MAD relaxed them, and then, with every mass set to 25 u, melted the middle of the stack at 5000 K, held it at 3200 K for 4.5 ps, cooled it to 1400 K in 9 ps and then to 100 K, and relaxed it. r²SCAN at 500 eV (PAW, Γ point, dipole correction) then relaxed it for up to 12 steps, towards 0.12 eV/Å. Atoms tagged 0 stayed where the potentials put them, and those tagged 2 moved as one body. The undoped stacks' and crystalline oxides' values were calculated beforehand in the DFT code, with the same PAW files. A threshold shift is the vacuum step of a blank, which is the same stack with a layer of HfO₂, less this stack's. In trials with P alone, no chain of bonds joined the silica to the hafnia in 3 of 16 cells. The shift of such a cell is that of two separate faces with the oxide between them, and not of a bonded gate stack.", "check_against_measurements": "This method missed its check: for six elements, differences between mean shifts were 0.32 V off, where 0.25 was allowed and predicting no change gives 0.44. That supports a large change's direction, and not its size. The other quantities are unchecked. No measured shift was compared for Ca. No measured shift was compared for P.", "limits": "There is no silicon channel, gate metal or fixed charge, and the layer was put at the interface by hand. The potentials have no explicit long-range electrostatics. PET-MAD's energies favour large dipoles more than r²SCAN's do, so it probably exaggerates differences between layers. The slab's free faces can set its gap. The melt's height is fixed by an assumed volume for each oxide, which the added thickness mostly repeats.", "note": "This is one small glass. Its step scatters from glass to glass by 0.6 to 1.2 V, depending on the layer, so only the mean of many is a prediction. A state's shares are as the DFT code divides it among the atoms, and another division would give other shares.", "zero_of_the_shifts": "The blank only adds HfO₂ to HfO₂, which should shift nothing, yet its vacuum step lies 0.26 ± 0.05 V from that of the stack with no layer, for an unknown cause. So the zero of these shifts is unsure by about that much, and those from the blank were mostly more negative than the measured ones.", "threshold_shift_of_all_cells_V": {"mean": -0.69, "standard_error": 0.088, "cells": 128, "mean_from_the_stack_with_no_layer": -0.425}, "r2SCAN": {"vacuum_step_hafnia_less_silica_eV": -1.27, "slab_gap_eV": 4.018, "highest_filled_state_shares": {"O": 0.95, "Si": 0.0, "Hf": 0.02, "P": 0.01, "Ca": 0.01}, "lowest_empty_state_shares": {"O": 0.39, "Si": 0.0, "Hf": 0.6, "P": 0.0, "Ca": 0.0}, "threshold_shift_V": -0.584, "largest_force_left_eV_per_angstrom": 0.108, "dopants": {"Ca": {"effective_coordination_number": 5.62, "oxygen_bond_angstrom": 2.397, "share_of_its_oxygens_on_Si": 0.4, "share_of_its_oxygens_on_Hf": 0.6}, "P": {"effective_coordination_number": 3.91, "oxygen_bond_angstrom": 1.542, "share_of_its_oxygens_on_Si": 0.0, "share_of_its_oxygens_on_Hf": 0.38}}, "Si_O_Si_bridges": 43, "oxygens_on_one_Si": 10, "O_O_bonds": 0}, "structure_from_the_learned_potentials": {"cell_angstrom": [10.5, 10.5, 29.0], "elements": "O O O O O O O O O O Si O O Si O Si O Si Si Si O O Si O Si Si O O O O O O O O O Si Si Si Si O O O O Si Si Si Si O O O O O O Si O Si Si Si O Si Si O O O Si O O O O O O O Hf O O Hf O O O Hf Hf O Hf O Hf Hf Hf Hf O Hf O O Hf O O O Hf Hf Hf O O O O O O O O O O O O Hf Hf O Hf Hf O O O Hf O O Hf O O O O O Hf O O O O O O Hf O O Hf O O O O Hf O P Ca O O O P O Ca Ca O O O Ca O Ca O Ca O", "tags": "0000001010011001100101110011100000010111111100110101001010111010101111111112112222111122112121221122222111122212112212111111212121221221221122221111111111111111111", "positions_angstrom": [[5.554, 1.892, 6.225], [6.562, 4.452, 5.717], [10.26, 9.547, 7.663], [0.335, 1.472, 8.781], [4.855, 10.169, 7.59], [3.696, 0.195, 5.249], [6.686, 3.886, 11.982], [0.95, 10.071, 5.336], [0.283, 5.171, 17.796], [6.982, 8.707, 7.691], [5.445, 3.518, 6.519], [2.794, 5.188, 14.52], [3.823, 7.292, 10.952], [2.313, 3.588, 6.153], [0.058, 5.784, 7.928], [4.262, 6.504, 9.602], [1.985, 2.507, 12.279], [0.138, 5.9, 6.314], [1.889, 1.726, 8.385], [4.043, 6.127, 14.153], [4.656, 7.613, 8.495], [2.776, 5.966, 9.008], [8.308, 8.34, 18.827], [8.0, 3.944, 9.785], [2.177, 0.62, 5.709], [10.296, 10.442, 8.991], [5.016, 2.498, 13.421], [2.018, 9.119, 12.199], [8.856, 2.462, 11.867], [8.821, 9.131, 5.632], [3.919, 3.954, 6.062], [5.776, 3.847, 8.109], [0.394, 7.495, 5.964], [2.238, 0.575, 7.318], [6.264, 9.827, 5.449], [7.782, 9.424, 10.293], [7.304, 8.705, 6.077], [3.549, 8.382, 12.149], [1.182, 5.58, 9.271], [10.046, 8.017, 12.249], [8.704, 10.42, 9.385], [5.697, 5.642, 9.75], [3.488, 7.448, 13.462], [2.485, 3.153, 10.907], [7.601, 5.665, 6.159], [6.919, 4.729, 8.913], [8.736, 0.91, 12.502], [8.904, 5.426, 11.684], [7.612, 5.646, 7.782], [3.989, 3.811, 11.274], [9.173, 5.46, 5.713], [10.24, 0.134, 12.533], [2.057, 3.175, 7.7], [10.387, 9.056, 6.12], [0.536, 9.651, 10.198], [5.102, 0.3, 6.105], [5.134, 3.793, 12.489], [5.566, 8.991, 8.455], [1.402, 4.199, 10.172], [0.479, 9.361, 11.801], [8.177, 3.916, 11.415], [7.103, 7.134, 5.622], [7.892, 10.172, 11.737], [1.957, 2.213, 5.287], [9.495, 6.885, 11.121], [1.336, 4.87, 5.803], [6.202, 9.422, 9.89], [8.349, 7.848, 10.407], [4.548, 9.582, 12.269], [0.338, 6.577, 10.27], [2.718, 1.918, 9.783], [7.985, 0.815, 13.899], [4.631, 2.981, 17.996], [6.284, 1.64, 17.993], [8.119, 7.23, 20.085], [1.243, 7.304, 22.219], [3.37, 1.259, 17.689], [8.121, 1.533, 19.965], [8.242, 5.938, 23.694], [9.993, 4.639, 23.323], [4.745, 2.055, 22.222], [4.745, 5.935, 23.691], [10.054, 5.908, 19.58], [4.81, 6.617, 15.508], [1.316, 3.406, 18.549], [6.415, 5.505, 16.077], [6.491, 9.888, 23.321], [6.495, 4.642, 23.322], [5.408, 3.724, 16.309], [6.288, 0.383, 19.548], [6.491, 8.415, 21.929], [1.132, 4.675, 20.057], [1.242, 2.053, 22.223], [2.848, 6.65, 17.74], [1.241, 8.744, 23.744], [8.241, 0.686, 23.698], [1.876, 5.61, 16.231], [10.224, 0.726, 19.517], [9.991, 9.889, 23.322], [2.994, 3.165, 21.937], [9.993, 3.165, 21.935], [8.24, 8.745, 23.741], [4.746, 3.495, 23.748], [9.965, 2.644, 18.63], [1.177, 7.174, 20.056], [7.89, 6.628, 15.144], [3.379, 4.1, 19.089], [4.739, 0.686, 23.693], [9.993, 8.415, 21.932], [2.993, 8.416, 21.931], [0.588, 7.151, 15.96], [8.242, 7.303, 22.216], [2.844, 5.974, 19.636], [6.93, 9.106, 18.499], [4.742, 7.304, 22.217], [2.994, 4.639, 23.324], [1.474, 1.896, 20.016], [1.243, 5.934, 23.692], [4.969, 0.08, 16.068], [6.556, 5.715, 19.632], [8.416, 4.69, 19.561], [6.132, 3.92, 18.997], [9.496, 5.893, 16.152], [1.357, 9.911, 19.516], [8.244, 3.496, 23.748], [4.738, 6.732, 20.038], [9.99, 5.886, 21.736], [9.299, 9.486, 19.296], [8.243, 2.052, 22.223], [4.606, 9.686, 19.431], [1.242, 3.493, 23.751], [2.985, 0.637, 21.737], [9.377, 9.785, 15.873], [2.993, 5.888, 21.737], [9.988, 0.637, 21.738], [3.036, 0.348, 19.667], [4.742, 8.743, 23.745], [6.49, 0.637, 21.737], [7.995, 2.973, 18.29], [4.704, 1.742, 20.059], [1.24, 0.685, 23.696], [6.494, 5.887, 21.734], [6.495, 3.166, 21.934], [2.991, 9.89, 23.322], [2.807, 1.0, 15.184], [3.483, 0.301, 16.348], [6.433, 1.708, 15.241], [8.457, 1.501, 16.751], [6.34, 6.461, 17.78], [5.101, 5.221, 13.323], [9.73, 0.748, 16.234], [8.078, 4.42, 16.771], [3.518, 0.867, 12.937], [1.476, 2.944, 14.532], [0.198, 4.711, 15.211], [2.866, 9.494, 16.845], [0.199, 0.536, 17.464], [0.773, 8.746, 17.546], [10.423, 1.531, 15.167], [8.423, 8.886, 14.136], [2.285, 3.652, 16.804], [4.754, 8.191, 17.585], [9.217, 7.284, 17.934]]}, "structure_after_r2SCAN": {"cell_angstrom": [10.5, 10.5, 29.0], "elements": "O O O O O O O O O O Si O O Si O Si O Si Si Si O O Si O Si Si O O O O O O O O O Si Si Si Si O O O O Si Si Si Si O O O O O O Si O Si Si Si O Si Si O O O Si O O O O O O O Hf O O Hf O O O Hf Hf O Hf O Hf Hf Hf Hf O Hf O O Hf O O O Hf Hf Hf O O O O O O O O O O O O Hf Hf O Hf Hf O O O Hf O O Hf O O O O O Hf O O O O O O Hf O O Hf O O O O Hf O P Ca O O O P O Ca Ca O O O Ca O Ca O Ca O", "tags": "0000001010011001100101110011100000010111111100110101001010111010101111111112112222111122112121221122222111122212112212111111212121221221221122221111111111111111111", "positions_angstrom": [[5.554, 1.892, 6.225], [6.562, 4.452, 5.717], [10.26, 9.547, 7.663], [0.335, 1.472, 8.781], [4.855, 10.169, 7.59], [3.696, 0.195, 5.249], [6.636, 3.993, 11.996], [0.95, 10.071, 5.336], [0.032, 5.396, 17.646], [6.982, 8.707, 7.691], [5.445, 3.518, 6.519], [2.561, 5.239, 14.371], [3.802, 7.352, 10.917], [2.313, 3.588, 6.153], [0.058, 5.784, 7.928], [4.251, 6.513, 9.6], [1.954, 2.539, 12.244], [0.138, 5.9, 6.314], [1.889, 1.726, 8.385], [3.834, 6.161, 14.068], [4.656, 7.613, 8.495], [2.759, 5.982, 9.01], [8.036, 8.579, 18.645], [7.985, 3.956, 9.806], [2.177, 0.62, 5.709], [10.296, 10.442, 8.991], [4.953, 2.558, 13.385], [2.0, 9.258, 12.179], [8.792, 2.52, 11.903], [8.821, 9.131, 5.632], [3.919, 3.954, 6.062], [5.776, 3.847, 8.109], [0.394, 7.495, 5.964], [2.238, 0.575, 7.318], [6.264, 9.827, 5.449], [7.773, 9.454, 10.285], [7.304, 8.705, 6.077], [3.499, 8.447, 12.099], [1.166, 5.6, 9.269], [10.056, 8.054, 12.247], [8.698, 10.439, 9.371], [5.691, 5.65, 9.745], [3.307, 7.48, 13.368], [2.462, 3.182, 10.879], [7.601, 5.665, 6.159], [6.919, 4.729, 8.913], [8.663, 0.964, 12.512], [8.882, 5.472, 11.692], [7.612, 5.646, 7.782], [3.946, 3.88, 11.241], [9.173, 5.46, 5.713], [10.171, 0.18, 12.535], [2.057, 3.175, 7.7], [10.387, 9.056, 6.12], [0.517, 9.658, 10.202], [5.102, 0.3, 6.105], [5.073, 3.858, 12.468], [5.566, 8.991, 8.455], [1.374, 4.211, 10.146], [0.444, 9.422, 11.809], [8.132, 3.976, 11.438], [7.103, 7.134, 5.622], [7.86, 10.216, 11.72], [1.957, 2.213, 5.287], [9.491, 6.924, 11.128], [1.336, 4.87, 5.803], [6.195, 9.433, 9.884], [8.35, 7.886, 10.411], [4.536, 9.605, 12.276], [0.321, 6.591, 10.27], [2.721, 1.931, 9.778], [7.855, 0.847, 13.877], [4.353, 3.219, 17.87], [6.02, 1.863, 17.836], [7.842, 7.507, 19.93], [0.951, 7.568, 22.071], [3.152, 1.456, 17.552], [7.822, 1.761, 19.835], [7.951, 6.203, 23.547], [9.701, 4.903, 23.176], [4.453, 2.319, 22.074], [4.453, 6.2, 23.543], [9.781, 6.157, 19.434], [4.482, 6.695, 15.465], [1.03, 3.639, 18.415], [6.184, 5.691, 15.944], [6.199, 10.152, 23.173], [6.204, 4.907, 23.174], [5.188, 3.907, 16.197], [6.007, 0.625, 19.407], [6.2, 8.68, 21.781], [0.842, 4.918, 19.916], [0.95, 2.318, 22.075], [2.56, 6.865, 17.61], [0.95, 9.008, 23.596], [7.949, 0.95, 23.55], [1.651, 5.827, 16.071], [9.943, 0.975, 19.393], [9.699, 10.154, 23.174], [2.702, 3.429, 21.789], [9.701, 3.43, 21.788], [7.948, 9.009, 23.593], [4.454, 3.76, 23.6], [9.666, 2.911, 18.569], [0.886, 7.42, 19.904], [7.651, 6.809, 15.005], [3.09, 4.333, 18.971], [4.448, 0.95, 23.546], [9.701, 8.679, 21.784], [2.701, 8.681, 21.784], [0.333, 7.353, 15.783], [7.95, 7.568, 22.068], [2.56, 6.201, 19.496], [6.65, 9.345, 18.342], [4.45, 7.568, 22.069], [2.702, 4.903, 23.176], [1.204, 2.141, 19.878], [0.952, 6.199, 23.544], [4.727, 0.171, 15.989], [6.278, 5.962, 19.488], [8.132, 4.954, 19.415], [5.846, 4.163, 18.88], [9.275, 6.05, 16.002], [1.07, 10.152, 19.415], [7.952, 3.76, 23.6], [4.453, 6.982, 19.877], [9.698, 6.151, 21.588], [9.04, 9.74, 19.057], [7.951, 2.317, 22.075], [4.329, 9.921, 19.338], [0.95, 3.757, 23.603], [2.694, 0.902, 21.589], [9.262, 10.004, 15.863], [2.701, 6.152, 21.589], [9.697, 0.901, 21.59], [2.752, 0.577, 19.532], [4.451, 9.008, 23.597], [6.198, 0.902, 21.589], [7.72, 3.218, 18.176], [4.427, 1.987, 19.899], [0.948, 0.949, 23.548], [6.203, 6.152, 21.586], [6.204, 3.43, 21.786], [2.7, 10.155, 23.174], [2.61, 1.154, 15.073], [3.25, 0.464, 16.257], [6.273, 1.783, 15.223], [8.26, 1.71, 16.663], [6.106, 6.685, 17.629], [4.979, 5.277, 13.325], [9.557, 1.0, 16.145], [7.836, 4.613, 16.638], [3.466, 0.9, 12.904], [1.329, 3.107, 14.422], [-0.013, 4.878, 15.077], [2.59, 9.688, 16.769], [0.059, 0.888, 17.357], [0.478, 8.987, 17.406], [10.19, 1.761, 15.027], [8.374, 8.994, 14.116], [2.063, 3.871, 16.692], [4.485, 8.393, 17.505], [8.938, 7.503, 17.768]]}, "run_times": ["melt and quench of 2 cells with the learned potential PET-MAD, 64 runs (163 atoms): 2,156 to 5,299 s each on 4 vCPUs (AMD EPYC, Intel Xeon).", "r²SCAN relaxation, 128 runs (163 atoms): 114 to 1,486 s each on 16 vCPUs (AMD EPYC, Intel Xeon).", "HSE06 single point, 4 runs (163 atoms): 415 to 686 s each on 16 vCPUs (AMD EPYC, Intel Xeon)."]}